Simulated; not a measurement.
{"formula": "SrAuGe", "space_group": "P-6m2", "property": "Mössbauer parameters", "of": {"nucleus": "197Au"}, "method": {"name": "r²SCAN", "program": "dft", "known_error": "Those of linear gold(I) were 11 to 38% too small, and those of square-planar gold(III) up to 1.9 mm/s off, most of all where the measured one is near zero."}, "notes": ["Spin–orbit coupling is left out, which can move the gradients at and beside Au. In our tests it moved some heavy elements' by next to nothing, and Bi's in Bi₂Se₃ by over half.", "The line was fitted to shifts from −1.47 to +2.45 mm/s, so one outside that range may be further off."], "caution": "The crystal's structure or ground state is in some doubt; see the notes after the results.", "structure": {"cell": {"a": 4.433, "c": 4.458}, "sites": [["Sr", "1a", 0, 0, 0], ["Au", "1d", "1/3", "2/3", 0.5], ["Ge", "1f", "2/3", "1/3", 0.5]], "relaxed_in": "r²SCAN", "starting_structure": "a calculated one, made by putting other elements into a structure from the Materials Project or the Crystallography Open Database and relaxing it with the learned potential PET-OMat"}, "values": {"sites": {"Au": {"isomer_shift_mm_per_s": null, "quadrupole_splitting_mm_per_s": 3.98, "Vzz_1e21_V_per_m2": 37.5, "asymmetry": 0, "Vzz_axis": "along c"}}}, "ground_state": {"method": "r²SCAN", "program": "dft", "energy_above_hull_meV_per_atom": 5, "magnetic_order": "none"}, "notes_on_the_results": {"notes": ["The parameters are for atoms at rest. Velocities are for the γ ray of 77.3 keV. The splitting has the sign of eQVzz, for the ground level's tabulated quadrupole moment Q of +547 mb (Stone, IAEA, INDC(NDS)-0833, 2021).", "At Au the isomer shift comes out as +4.59 mm/s.", "By Löwdin's projections in the DFT code, Au's d orbitals hold 9.59 electrons, and dxy + dx²−y² − (dxz + dyz)/2 − dz² is −0.07, with z along the axis of Vzz. These counts move charge from anions to cations, so they compare only between sites with like neighbours, and to about 0.03 electron. A positive imbalance makes Vzz more positive, but uneven p orbitals, which aren't counted, often outweigh it.", "The isomer shift is against a source in Pt, from the density at the nucleus by a straight line that is fitted to the measured shifts of 12 sites. It misses those by nearly a fifth of their range, so the shift isn't given as a value.", "The remaining notes are on the crystal's structure and ground state.", "The crystal lies 5 meV per atom above another structure of this formula, one from our own calculations in space group Imm2."]}, "run_times": {"this_property": ["r²SCAN single point with electric field gradients (3 atoms, 25×25×25 k-mesh): 74 s on 4 vCPUs (Intel Xeon).", "r²SCAN single point with electric field gradients on a coarser k-mesh as a check (3 atoms, 6,498 k-points): 44 s on 4 vCPUs (Intel Xeon).", "r²SCAN single point (3 atoms, 15×15×15 k-mesh): 17 s on 4 vCPUs (AMD EPYC).", "Together these used 9.0 vCPU-minutes."]}}